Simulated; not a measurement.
{"material": "ScAu on Si(111)", "family": "metallic compounds on silicon and germanium", "design": {"semiconductor": "Si", "face": "(111)", "contact": "ScAu"}, "name": "ScAu on Si(111)", "semiconductor": "Si", "semiconductor_face": "(111)", "contact": "ScAu", "contact_structure": "relaxed from COD 1510291", "contact_space_group": "Pm-3m", "spin": "none, so any magnetic order is left out", "terminating_element": null, "segregated_element": null, "method": "Periodic cells of alternating semiconductor and contact, each with two interfaces and its own orientation of the contact, which takes the strain. The learned potential PET-MAD chose each cell's endings and arrangement. Our DFT code then relaxed all but the semiconductor's middle in r²SCAN (PAW, 480 eV). A barrier joins r²SCAN's Fermi level to the bulk's HSE06 band edges through the electrostatic potential in that middle, with spin–orbit coupling in the valence edge. It and the interface energy are means of the cell's two interfaces. The interface energy is against the bulk semiconductor and the strained contact, whose strain energy is the learned potential's, at the chemical potentials given, which are in the middle of any range that is left free, and against the pure element for any added atoms. That with no reservoir has each cell at the potentials that favour it least, of those that the two crystals allow. A relaxation has settled once its forces are under 0.12 eV/Å and the next step promises under 0.03 eV, or once they are under 0.35 eV/Å and two steps have gained under 0.03 eV.", "check_against_measurements": {"summary": "This method failed its comparison with measurements on such contacts. Against published barriers of 12 compound contacts on Si and Ge, half of them sputtered nitrides and most with one reading, it was 0.30 eV off (root mean square). The difference between two contacts was 0.36 eV off, which is worse than the 0.26 eV of predicting none, and had the right sign in only 7 of 18 pairs that differ by 0.2 eV or more. Three of the nitrides, including the worst miss, had an amorphous layer at the interface, which the calculation lacks, but it fails without them too. SiGe and interface energies are unchecked. So these values are this method's, and aren't known to be a real contact's.", "properties": {}}, "notes": ["every interface is clean and at 0 K; the search lets the outer 3 to 4 Å of each crystal mix, which for a reactive metal can take up most or all of the contact, as that may be only 11 Å thick", "the search is short and can miss the lowest arrangement, and the barriers have no image lowering or band bending", "the k-mesh is shifted to leave out the zone's centre, so states at a band's very edge aren't sampled; a negative barrier means that the Fermi level lies in the band, and its size is rough", "VASP supplied the band edges' small steps from the k-mesh to the true extrema, and the spin–orbit shift"], "caution": "Some of these results are doubtful; see the notes after them.", "electron_barrier_eV": 0.22, "hole_barrier_eV": 0.9, "hse06_band_gap_eV": 1.12, "interface_energy_J_per_m2": 0.28, "interface_energy_with_no_reservoir_J_per_m2": 0.72, "values_are": "means over the cells", "cells_without_a_result": 0, "barrier_standard_error_eV": 0.07, "barrier_standard_error_is": "from the 0.14 eV by which such a contact's cells usually scatter", "chemical_potentials_against_the_elements_eV": {"Si": 0.0, "Sc": -0.88, "Au": -0.88}, "cells": [{"contact_face": "(110)", "contact_strains_percent": [0.5, -1.6], "area_angstrom2": 64.1, "formula": "Au22Sc24Si82", "electron_barrier_eV": 0.39, "hole_barrier_eV": 0.73, "interface_energy_J_per_m2": 0.14, "k_mesh": [4, 4, 1], "largest_force_eV_per_angstrom": 0.047, "relaxation_settled": true, "thickest_mixed_layer_angstrom": 0.6, "contact_atoms": 46, "contact_atoms_over_3.6_angstrom_from_the_semiconductors": 24, "structure_from_the_learned_potential": {"lattice_angstrom": [[0.0, 6.662, 0.0], [-9.616, -3.331, 0.0], [-2.394, -4.101, 39.581]], "species": ["Sc", "Sc", "Sc", "Sc", "Au", "Au", "Au", "Au", "Si", "Au", "Au", "Au", "Sc", "Sc", "Sc", "Sc", "Si", "Si", "Si", "Si", "Si", "Si", "Si", "Si", "Si", "Si", "Si", "Si", "Si", "Si", "Si", "Si", "Si", "Si", "Si", "Si", "Si", "Si", "Si", "Si", "Si", "Si", "Si", "Si", "Si", "Si", "Si", "Si", "Si", "Si", "Si", "Si", "Si", "Si", "Si", "Si", "Si", "Si", "Si", "Si", "Si", "Si", "Si", "Si", "Si", "Si", "Si", "Si", "Si", "Si", "Si", "Si", "Si", "Si", "Si", "Si", "Si", "Si", "Si", "Si", "Si", "Si", "Si", "Si", "Si", "Si", "Si", "Si", "Si", "Si", "Si", "Si", "Si", "Si", "Si", "Si", "Sc", "Sc", "Sc", "Sc", "Au", "Au", "Au", "Si", "Au", "Au", "Au", "Au", "Sc", "Sc", "Sc", "Sc", "Sc", "Au", "Sc", "Au", "Sc", "Au", "Sc", "Au", "Sc", "Au", "Sc", "Au", "Sc", "Au", "Sc", "Au"], "cartesian_positions_angstrom": [[-7.714, 0.375, -16.381], [-2.869, 0.424, -16.204], [-2.935, 3.757, -16.209], [-7.705, 3.7, -16.18], [-0.461, 5.387, -15.942], [-5.339, 2.056, -15.932], [-5.334, -1.34, -15.861], [-0.478, 1.988, -15.855], [-7.702, -1.118, -14.086], [-3.043, 2.127, -13.966], [-2.749, 5.46, -13.968], [-7.708, 1.702, -13.978], [-0.572, 3.652, -13.521], [-5.227, 0.322, -13.519], [-0.184, 0.339, -13.433], [-5.604, 3.678, -13.43], [-3.785, 2.169, -11.532], [-1.963, 5.496, -11.53], [-7.684, 2.166, -11.53], [-9.589, -1.156, -11.329], [-5.77, -1.157, -11.319], [-0.006, 6.591, -10.609], [-5.743, 3.258, -10.609], [-1.922, 3.3, -10.589], [-3.823, -0.029, -10.591], [-7.681, -0.015, -10.559], [0.002, 6.656, -8.251], [-5.762, 3.328, -8.251], [-1.922, 3.345, -8.238], [-3.837, 0.016, -8.239], [-7.686, 0.017, -8.224], [-7.689, -2.215, -7.475], [-3.844, 4.454, -7.467], [-1.914, 1.122, -7.465], [-9.614, 1.112, -7.454], [-5.76, 1.116, -7.454], [-7.693, -2.221, -5.104], [-3.846, 4.442, -5.104], [-5.77, 1.11, -5.104], [0.0, 4.442, -5.104], [-1.923, 1.11, -5.104], [-5.77, -1.11, -4.318], [-1.923, 5.552, -4.318], [-3.846, 2.221, -4.318], [-7.693, 2.221, -4.318], [0.0, 2.221, -4.318], [-5.77, -1.11, -1.963], [-1.923, 5.552, -1.963], [-3.846, 2.221, -1.963], [-7.693, 2.221, -1.963], [0.0, 2.221, -1.963], [-3.846, 0.0, -1.178], [0.0, 6.662, -1.178], [-1.923, 3.331, -1.178], [-5.77, 3.331, -1.178], [-7.693, 0.0, -1.178], [-3.846, 0.0, 1.178], [0.0, 6.662, 1.178], [-1.923, 3.331, 1.178], [-5.77, 3.331, 1.178], [-7.693, 0.0, 1.178], [-1.923, 1.11, 1.963], [-7.693, -2.221, 1.963], [0.0, 4.442, 1.963], [-3.846, 4.442, 1.963], [-5.77, 1.11, 1.963], [-1.923, 1.11, 4.318], [-7.693, -2.221, 4.318], [0.0, 4.442, 4.318], [-3.846, 4.442, 4.318], [-5.77, 1.11, 4.318], [0.0, 2.221, 5.104], [-5.77, -1.11, 5.104], [-7.693, 2.221, 5.104], [-1.923, 5.552, 5.104], [-3.846, 2.221, 5.104], [-5.773, -1.112, 7.456], [-0.01, 2.218, 7.455], [-3.856, 2.207, 7.466], [-1.925, 5.538, 7.467], [-7.697, 2.212, 7.477], [-7.7, -0.018, 8.232], [-1.935, 3.314, 8.242], [-3.848, -0.016, 8.242], [-0.008, 6.667, 8.253], [-5.773, 3.337, 8.254], [-7.707, 0.018, 10.568], [-1.948, 3.361, 10.594], [-3.847, 0.031, 10.595], [-0.03, 0.074, 10.613], [-5.765, 3.404, 10.615], [-9.62, 1.158, 11.325], [-5.796, 1.156, 11.33], [-7.704, -2.165, 11.534], [-3.809, 4.494, 11.534], [-1.986, 1.163, 11.534], [-0.173, 6.322, 13.435], [-5.6, 2.992, 13.44], [-0.558, 3.011, 13.525], [-5.213, -0.32, 13.525], [-7.696, -1.703, 13.98], [-2.742, 1.202, 13.968], [-3.036, 4.536, 13.97], [-7.698, 1.12, 14.09], [-0.46, 4.668, 15.861], [-5.315, 1.336, 15.86], [-0.452, 1.269, 15.936], [-5.33, 4.603, 15.94], [-7.701, 2.955, 16.188], [-2.854, -0.428, 16.211], [-2.922, 2.903, 16.204], [-7.691, -0.38, 16.383], [-5.294, 2.955, 18.465], [-2.907, 1.28, 18.77], [-0.484, 6.289, 18.489], [-7.706, 1.322, 18.782], [-5.264, -0.375, 18.478], [-2.878, 4.606, 18.763], [-0.52, 2.948, 18.448], [-7.69, -2.09, 18.775], [-7.663, 2.949, 21.135], [-5.31, 1.293, 20.818], [-2.92, -0.388, 21.107], [-0.479, 4.574, 20.8], [-7.701, -0.392, 21.099], [-5.274, 4.62, 20.812], [-2.888, 2.942, 21.121], [-0.495, 1.327, 20.808]]}, "structure_relaxed_in_r2scan": {"lattice_angstrom": [[0.0, 6.662, 0.0], [-9.616, -3.331, 0.0], [-2.394, -4.107, 39.584]], "species": ["Sc", "Sc", "Sc", "Sc", "Au", "Au", "Au", "Au", "Si", "Au", "Au", "Au", "Sc", "Sc", "Sc", "Sc", "Si", "Si", "Si", "Si", "Si", "Si", "Si", "Si", "Si", "Si", "Si", "Si", "Si", "Si", "Si", "Si", "Si", "Si", "Si", "Si", "Si", "Si", "Si", "Si", "Si", "Si", "Si", "Si", "Si", "Si", "Si", "Si", "Si", "Si", "Si", "Si", "Si", "Si", "Si", "Si", "Si", "Si", "Si", "Si", "Si", "Si", "Si", "Si", "Si", "Si", "Si", "Si", "Si", "Si", "Si", "Si", "Si", "Si", "Si", "Si", "Si", "Si", "Si", "Si", "Si", "Si", "Si", "Si", "Si", "Si", "Si", "Si", "Si", "Si", "Si", "Si", "Si", "Si", "Si", "Si", "Sc", "Sc", "Sc", "Sc", "Au", "Au", "Au", "Si", "Au", "Au", "Au", "Au", "Sc", "Sc", "Sc", "Sc", "Sc", "Au", "Sc", "Au", "Sc", "Au", "Sc", "Au", "Sc", "Au", "Sc", "Au", "Sc", "Au", "Sc", "Au"], "cartesian_positions_angstrom": [[-7.721, 0.359, -16.401], [-2.885, 0.423, -16.227], [-2.928, 3.759, -16.234], [-7.702, 3.689, -16.221], [-0.454, 5.405, -15.928], [-5.344, 2.052, -15.922], [-5.323, -1.345, -15.844], [-0.497, 1.961, -15.851], [-7.701, -1.111, -14.063], [-3.096, 2.145, -13.968], [-2.693, 5.468, -13.965], [-7.699, 1.674, -13.976], [-0.587, 3.638, -13.579], [-5.201, 0.309, -13.571], [-0.142, 0.348, -13.484], [-5.638, 3.682, -13.479], [-3.79, 2.19, -11.517], [-1.974, 5.518, -11.515], [-7.688, 2.161, -11.536], [-9.595, -1.161, -11.356], [-5.783, -1.163, -11.35], [-0.006, 6.584, -10.605], [-5.753, 3.252, -10.601], [-1.918, 3.305, -10.588], [-3.842, -0.025, -10.591], [-7.69, -0.019, -10.565], [-0.004, 6.66, -8.242], [-5.762, 3.329, -8.24], [-1.921, 3.348, -8.237], [-3.844, 0.018, -8.24], [-7.691, 0.014, -8.226], [-7.691, -2.218, -7.472], [-3.842, 4.453, -7.462], [-1.922, 1.121, -7.462], [-9.615, 1.111, -7.45], [-5.766, 1.111, -7.451], [-7.693, -2.221, -5.104], [-3.846, 4.442, -5.104], [-5.77, 1.11, -5.104], [0.0, 4.442, -5.104], [-1.923, 1.11, -5.104], [-5.77, -1.11, -4.318], [-1.923, 5.552, -4.318], [-3.846, 2.221, -4.318], [-7.693, 2.221, -4.318], [0.0, 2.221, -4.318], [-5.77, -1.11, -1.963], [-1.923, 5.552, -1.963], [-3.846, 2.221, -1.963], [-7.693, 2.221, -1.963], [0.0, 2.221, -1.963], [-3.846, 0.0, -1.178], [0.0, 6.662, -1.178], [-1.923, 3.331, -1.178], [-5.77, 3.331, -1.178], [-7.693, 0.0, -1.178], [-3.846, 0.0, 1.178], [0.0, 6.662, 1.178], [-1.923, 3.331, 1.178], [-5.77, 3.331, 1.178], [-7.693, 0.0, 1.178], [-1.923, 1.11, 1.963], [-7.693, -2.221, 1.963], [0.0, 4.442, 1.963], [-3.846, 4.442, 1.963], [-5.77, 1.11, 1.963], [-1.923, 1.11, 4.318], [-7.693, -2.221, 4.318], [0.0, 4.442, 4.318], [-3.846, 4.442, 4.318], [-5.77, 1.11, 4.318], [0.0, 2.221, 5.104], [-5.77, -1.11, 5.104], [-7.693, 2.221, 5.104], [-1.923, 5.552, 5.104], [-3.846, 2.221, 5.104], [-5.772, -1.112, 7.451], [-0.006, 2.22, 7.451], [-3.849, 2.209, 7.462], [-1.93, 5.54, 7.462], [-7.697, 2.217, 7.472], [-7.696, -0.015, 8.227], [-1.928, 3.313, 8.241], [-3.85, -0.018, 8.239], [-0.01, 6.663, 8.24], [-5.767, 3.333, 8.244], [-7.7, 0.018, 10.566], [-1.932, 3.355, 10.592], [-3.855, 0.025, 10.59], [-0.021, 0.078, 10.602], [-5.767, 3.409, 10.607], [-9.606, 1.162, 11.352], [-5.794, 1.16, 11.358], [-7.703, -2.163, 11.538], [-3.8, 4.474, 11.518], [-1.984, 1.14, 11.519], [-0.142, 6.312, 13.48], [-5.638, 2.983, 13.486], [-0.582, 3.021, 13.572], [-5.198, -0.307, 13.582], [-7.7, -1.673, 13.978], [-2.688, 1.186, 13.969], [-3.089, 4.529, 13.967], [-7.696, 1.112, 14.065], [-0.473, 4.677, 15.841], [-5.294, 1.365, 15.856], [-0.445, 1.277, 15.925], [-5.335, 4.589, 15.928], [-7.703, 2.972, 16.223], [-2.862, -0.426, 16.238], [-2.905, 2.909, 16.228], [-7.687, -0.358, 16.403], [-5.291, 2.943, 18.464], [-2.925, 1.307, 18.798], [-0.494, 6.282, 18.497], [-7.716, 1.339, 18.774], [-5.265, -0.386, 18.503], [-2.855, 4.598, 18.771], [-0.503, 2.946, 18.468], [-7.672, -2.11, 18.785], [-7.68, 2.945, 21.118], [-5.328, 1.293, 20.813], [-2.917, -0.385, 21.081], [-0.464, 4.551, 20.812], [-7.687, -0.391, 21.089], [-5.256, 4.585, 20.788], [-2.891, 2.948, 21.122], [-0.511, 1.34, 20.799]]}}, {"contact_face": "(100)", "contact_strains_percent": [-0.5, -1.6], "area_angstrom2": 89.7, "formula": "Au32Sc38Si112", "electron_barrier_eV": 0.2, "hole_barrier_eV": 0.92, "interface_energy_J_per_m2": 0.33, "k_mesh": [4, 2, 1], "largest_force_eV_per_angstrom": 0.085, "relaxation_settled": true, "thickest_mixed_layer_angstrom": 0.0, "contact_atoms": 70, "contact_atoms_over_3.6_angstrom_from_the_semiconductors": 56, "structure_from_the_learned_potential": {"lattice_angstrom": [[0.0, 6.662, 0.0], [-13.463, -3.331, 0.0], [-6.211, 0.148, 40.566]], "species": ["Au", "Au", "Au", "Au", "Au", "Au", "Au", "Au", "Sc", "Sc", "Sc", "Sc", "Sc", "Sc", "Sc", "Si", "Si", "Si", "Si", "Si", "Si", "Si", "Si", "Si", "Si", "Si", "Si", "Si", "Si", "Si", "Si", "Si", "Si", "Si", "Si", "Si", "Si", "Si", "Si", "Si", "Si", "Si", "Si", "Si", "Si", "Si", "Si", "Si", "Si", "Si", "Si", "Si", "Si", "Si", "Si", "Si", "Si", "Si", "Si", "Si", "Si", "Si", "Si", "Si", "Si", "Si", "Si", "Si", "Si", "Si", "Si", "Si", "Si", "Si", "Si", "Si", "Si", "Si", "Si", "Si", "Si", "Si", "Si", "Si", "Si", "Si", "Si", "Si", "Si", "Si", "Si", "Si", "Si", "Si", "Si", "Si", "Si", "Si", "Si", "Si", "Si", "Si", "Si", "Si", "Si", "Si", "Si", "Si", "Si", "Si", "Si", "Si", "Si", "Si", "Si", "Si", "Si", "Si", "Si", "Si", "Si", "Si", "Si", "Si", "Si", "Si", "Si", "Sc", "Sc", "Sc", "Sc", "Sc", "Sc", "Sc", "Au", "Au", "Au", "Au", "Au", "Au", "Au", "Au", "Sc", "Sc", "Sc", "Sc", "Sc", "Sc", "Sc", "Sc", "Au", "Au", "Au", "Au", "Au", "Au", "Au", "Au", "Sc", "Sc", "Sc", "Sc", "Sc", "Sc", "Sc", "Sc", "Au", "Au", "Au", "Au", "Au", "Au", "Au", "Au", "Sc", "Sc", "Sc", "Sc", "Sc", "Sc", "Sc", "Sc"], "cartesian_positions_angstrom": [[-5.502, 5.149, -15.31], [-2.214, 5.145, -15.326], [-12.23, 1.768, -15.313], [-9.004, -1.542, -15.318], [-9.133, 1.382, -15.256], [-2.203, 1.372, -15.271], [-12.085, -1.931, -15.252], [-5.509, 1.37, -15.257], [-9.788, 3.318, -13.4], [-3.85, -0.018, -13.357], [-0.236, 0.022, -13.409], [-7.489, 0.024, -13.405], [-11.306, -0.001, -13.413], [-5.733, 3.291, -13.306], [-1.933, 3.289, -13.32], [-7.697, 2.23, -11.541], [-13.433, -1.103, -11.553], [-3.833, 2.227, -11.481], [-9.574, -1.12, -11.517], [-11.559, 2.212, -11.529], [-5.746, -1.118, -11.464], [-1.934, 5.541, -11.467], [-9.62, 3.324, -10.598], [-7.676, 0.012, -10.592], [-11.516, -0.006, -10.604], [0.004, 0.01, -10.6], [-3.838, 0.007, -10.555], [-5.775, 3.324, -10.553], [-1.894, 3.321, -10.558], [-9.614, 3.331, -8.247], [-7.689, 0.003, -8.242], [-11.528, -0.001, -8.251], [-13.453, 3.331, -8.247], [-3.84, 0.004, -8.216], [-5.768, 3.33, -8.217], [-1.912, 3.328, -8.22], [-13.448, 1.11, -7.466], [-7.694, 4.444, -7.465], [-9.611, 1.112, -7.467], [-3.84, 4.44, -7.46], [-11.534, -2.22, -7.469], [-1.91, 1.106, -7.46], [-5.769, 1.108, -7.458], [-7.693, 4.442, -5.104], [-3.846, 4.442, -5.104], [-5.77, 1.11, -5.104], [0.0, 4.442, -5.104], [-1.923, 1.11, -5.104], [-9.616, 1.11, -5.104], [-11.539, -2.221, -5.104], [-5.77, -1.11, -4.318], [-1.923, 5.552, -4.318], [-3.846, 2.221, -4.318], [-11.539, 2.221, -4.318], [0.0, 2.221, -4.318], [-7.693, 2.221, -4.318], [-9.616, -1.11, -4.318], [-5.77, -1.11, -1.963], [-1.923, 5.552, -1.963], [-3.846, 2.221, -1.963], [-11.539, 2.221, -1.963], [0.0, 2.221, -1.963], [-7.693, 2.221, -1.963], [-9.616, -1.11, -1.963], [-3.846, 0.0, -1.178], [0.0, 6.662, -1.178], [-1.923, 3.331, -1.178], [-9.616, 3.331, -1.178], [-11.539, 0.0, -1.178], [-5.77, 3.331, -1.178], [-7.693, 0.0, -1.178], [-3.846, 0.0, 1.178], [0.0, 6.662, 1.178], [-1.923, 3.331, 1.178], [-9.616, 3.331, 1.178], [-11.539, 0.0, 1.178], [-5.77, 3.331, 1.178], [-7.693, 0.0, 1.178], [-1.923, 1.11, 1.963], [-11.539, -2.221, 1.963], [0.0, 4.442, 1.963], [-7.693, 4.442, 1.963], [-9.616, 1.11, 1.963], [-3.846, 4.442, 1.963], [-5.77, 1.11, 1.963], [-1.923, 1.11, 4.318], [-11.539, -2.221, 4.318], [0.0, 4.442, 4.318], [-7.693, 4.442, 4.318], [-9.616, 1.11, 4.318], [-3.846, 4.442, 4.318], [-5.77, 1.11, 4.318], [0.0, 2.221, 5.104], [-9.616, -1.11, 5.104], [-11.539, 2.221, 5.104], [-5.77, -1.11, 5.104], [-7.693, 2.221, 5.104], [-1.923, 5.552, 5.104], [-3.846, 2.221, 5.104], [-11.54, 2.218, 7.458], [-1.931, 5.552, 7.46], [-9.611, -1.118, 7.464], [-13.468, -1.11, 7.46], [-7.695, 2.218, 7.468], [-5.775, -1.118, 7.468], [-3.856, 2.21, 7.466], [-11.538, -0.004, 8.218], [-1.935, 3.33, 8.222], [-13.466, 3.328, 8.216], [-9.62, 3.324, 8.24], [-7.693, -0.002, 8.246], [-3.854, -0.01, 8.246], [-5.775, 3.326, 8.251], [-11.537, 0.011, 10.556], [-1.955, 3.345, 10.561], [-13.474, 3.328, 10.556], [-9.636, 3.324, 10.592], [-7.691, 0.01, 10.6], [-3.853, -0.006, 10.602], [-5.796, 3.341, 10.607], [-11.567, -2.212, 11.46], [-1.916, 1.122, 11.461], [-7.737, 4.45, 11.513], [-5.756, 1.12, 11.523], [-0.016, 4.436, 11.477], [-9.615, 1.104, 11.53], [-3.879, 4.436, 11.547], [-11.573, 0.041, 13.311], [-1.916, 3.374, 13.326], [-7.528, 0.016, 13.407], [-3.62, -0.02, 13.41], [-6.016, 3.328, 13.421], [-9.83, 3.302, 13.407], [-13.467, -3.314, 13.361], [-1.647, 5.29, 15.27], [-8.189, 1.947, 15.258], [-11.801, 1.962, 15.257], [-5.23, 5.261, 15.249], [-5.089, 1.558, 15.319], [-8.319, -1.791, 15.312], [-11.812, -1.817, 15.308], [-1.642, 1.516, 15.326], [-10.064, 3.39, 16.914], [-13.441, -3.263, 17.056], [-3.372, 0.051, 16.93], [-6.763, 0.081, 16.946], [-10.045, 0.087, 16.504], [-13.447, 0.076, 16.634], [-3.386, 3.419, 16.574], [-6.651, 3.414, 16.962], [-8.534, 1.637, 18.552], [-11.666, 1.585, 18.46], [-1.732, 4.924, 18.482], [-4.919, 4.996, 18.63], [-8.536, -1.491, 18.567], [-11.653, -1.453, 18.483], [-1.753, 1.866, 18.502], [-4.906, 1.826, 18.619], [-10.13, 3.408, 20.342], [-13.427, -3.27, 20.237], [-3.329, 0.077, 20.309], [-6.732, 0.071, 20.261], [-10.102, 0.086, 20.332], [-13.397, 0.07, 20.226], [-3.272, 3.415, 20.34], [-6.792, 3.395, 20.222], [-8.324, 1.884, 22.079], [-11.863, 1.891, 22.1], [-1.528, 5.174, 22.015], [-5.159, 4.982, 21.942], [-8.311, -1.718, 22.059], [-11.874, -1.731, 22.082], [-1.526, 1.641, 22.001], [-5.143, 1.818, 21.932], [-10.078, 3.402, 23.928], [-13.478, -3.272, 24.067], [-3.299, 0.063, 23.621], [-6.686, 0.094, 23.637], [-10.079, 0.081, 23.51], [-13.46, 0.089, 23.657], [-3.412, 3.395, 23.6], [-6.678, 3.39, 23.989]]}, "structure_relaxed_in_r2scan": {"lattice_angstrom": [[0.0, 6.662, 0.0], [-13.463, -3.331, 0.0], [-6.211, 0.152, 40.541]], "species": ["Au", "Au", "Au", "Au", "Au", "Au", "Au", "Au", "Sc", "Sc", "Sc", "Sc", "Sc", "Sc", "Sc", "Si", "Si", "Si", "Si", "Si", "Si", "Si", "Si", "Si", "Si", "Si", "Si", "Si", "Si", "Si", "Si", "Si", "Si", "Si", "Si", "Si", "Si", "Si", "Si", "Si", "Si", "Si", "Si", "Si", "Si", "Si", "Si", "Si", "Si", "Si", "Si", "Si", "Si", "Si", "Si", "Si", "Si", "Si", "Si", "Si", "Si", "Si", "Si", "Si", "Si", "Si", "Si", "Si", "Si", "Si", "Si", "Si", "Si", "Si", "Si", "Si", "Si", "Si", "Si", "Si", "Si", "Si", "Si", "Si", "Si", "Si", "Si", "Si", "Si", "Si", "Si", "Si", "Si", "Si", "Si", "Si", "Si", "Si", "Si", "Si", "Si", "Si", "Si", "Si", "Si", "Si", "Si", "Si", "Si", "Si", "Si", "Si", "Si", "Si", "Si", "Si", "Si", "Si", "Si", "Si", "Si", "Si", "Si", "Si", "Si", "Si", "Si", "Sc", "Sc", "Sc", "Sc", "Sc", "Sc", "Sc", "Au", "Au", "Au", "Au", "Au", "Au", "Au", "Au", "Sc", "Sc", "Sc", "Sc", "Sc", "Sc", "Sc", "Sc", "Au", "Au", "Au", "Au", "Au", "Au", "Au", "Au", "Sc", "Sc", "Sc", "Sc", "Sc", "Sc", "Sc", "Sc", "Au", "Au", "Au", "Au", "Au", "Au", "Au", "Au", "Sc", "Sc", "Sc", "Sc", "Sc", "Sc", "Sc", "Sc"], "cartesian_positions_angstrom": [[-5.55, 5.163, -15.316], [-2.16, 5.16, -15.335], [-12.27, 1.768, -15.339], [-8.963, -1.536, -15.335], [-9.16, 1.346, -15.216], [-2.183, 1.342, -15.255], [-12.026, -1.984, -15.196], [-5.539, 1.339, -15.246], [-9.859, 3.33, -13.462], [-3.851, -0.024, -13.395], [-0.261, 0.033, -13.447], [-7.456, 0.038, -13.444], [-11.258, 0.016, -13.465], [-5.741, 3.266, -13.344], [-1.933, 3.273, -13.356], [-7.697, 2.233, -11.537], [-13.444, -1.1, -11.552], [-3.841, 2.232, -11.488], [-9.578, -1.11, -11.506], [-11.566, 2.215, -11.516], [-5.749, -1.11, -11.458], [-1.942, 5.551, -11.459], [-9.62, 3.324, -10.599], [-7.679, 0.011, -10.583], [-11.526, -0.008, -10.6], [-0.002, 0.008, -10.592], [-3.844, 0.01, -10.55], [-5.777, 3.326, -10.548], [-1.902, 3.322, -10.556], [-9.616, 3.333, -8.251], [-7.691, 0.007, -8.24], [-11.534, 0.001, -8.251], [-13.458, 3.338, -8.246], [-3.842, 0.008, -8.216], [-5.77, 3.335, -8.217], [-1.914, 3.334, -8.222], [-13.451, 1.113, -7.464], [-7.697, 4.444, -7.463], [-9.615, 1.112, -7.465], [-3.842, 4.441, -7.458], [-11.535, -2.22, -7.466], [-1.914, 1.11, -7.456], [-5.77, 1.11, -7.454], [-7.693, 4.442, -5.104], [-3.846, 4.442, -5.104], [-5.77, 1.11, -5.104], [0.0, 4.442, -5.104], [-1.923, 1.11, -5.104], [-9.616, 1.11, -5.104], [-11.539, -2.221, -5.104], [-5.77, -1.11, -4.318], [-1.923, 5.552, -4.318], [-3.846, 2.221, -4.318], [-11.539, 2.221, -4.318], [0.0, 2.221, -4.318], [-7.693, 2.221, -4.318], [-9.616, -1.11, -4.318], [-5.77, -1.11, -1.963], [-1.923, 5.552, -1.963], [-3.846, 2.221, -1.963], [-11.539, 2.221, -1.963], [0.0, 2.221, -1.963], [-7.693, 2.221, -1.963], [-9.616, -1.11, -1.963], [-3.846, 0.0, -1.178], [0.0, 6.662, -1.178], [-1.923, 3.331, -1.178], [-9.616, 3.331, -1.178], [-11.539, 0.0, -1.178], [-5.77, 3.331, -1.178], [-7.693, 0.0, -1.178], [-3.846, 0.0, 1.178], [0.0, 6.662, 1.178], [-1.923, 3.331, 1.178], [-9.616, 3.331, 1.178], [-11.539, 0.0, 1.178], [-5.77, 3.331, 1.178], [-7.693, 0.0, 1.178], [-1.923, 1.11, 1.963], [-11.539, -2.221, 1.963], [0.0, 4.442, 1.963], [-7.693, 4.442, 1.963], [-9.616, 1.11, 1.963], [-3.846, 4.442, 1.963], [-5.77, 1.11, 1.963], [-1.923, 1.11, 4.318], [-11.539, -2.221, 4.318], [0.0, 4.442, 4.318], [-7.693, 4.442, 4.318], [-9.616, 1.11, 4.318], [-3.846, 4.442, 4.318], [-5.77, 1.11, 4.318], [0.0, 2.221, 5.104], [-9.616, -1.11, 5.104], [-11.539, 2.221, 5.104], [-5.77, -1.11, 5.104], [-7.693, 2.221, 5.104], [-1.923, 5.552, 5.104], [-3.846, 2.221, 5.104], [-11.54, 2.22, 7.455], [-1.934, 5.552, 7.457], [-9.613, -1.113, 7.464], [-13.469, -1.111, 7.459], [-7.696, 2.219, 7.467], [-5.776, -1.112, 7.467], [-3.859, 2.217, 7.465], [-11.541, -0.005, 8.218], [-1.934, 3.327, 8.223], [-13.468, 3.322, 8.217], [-9.62, 3.323, 8.24], [-7.694, -0.002, 8.252], [-3.853, -0.008, 8.247], [-5.777, 3.329, 8.252], [-11.535, 0.006, 10.55], [-1.946, 3.341, 10.559], [-13.468, 3.321, 10.552], [-9.634, 3.32, 10.585], [-7.691, 0.007, 10.602], [-3.847, -0.009, 10.594], [-5.786, 3.339, 10.602], [-11.563, -2.221, 11.461], [-1.907, 1.11, 11.462], [-7.734, 4.441, 11.51], [-5.744, 1.115, 11.519], [-0.007, 4.43, 11.49], [-9.615, 1.098, 11.54], [-3.868, 4.43, 11.556], [-11.57, 0.063, 13.348], [-1.916, 3.388, 13.359], [-7.452, -0.0, 13.466], [-3.588, -0.036, 13.453], [-6.052, 3.315, 13.468], [-9.856, 3.292, 13.447], [-13.461, -3.31, 13.399], [-1.667, 5.317, 15.261], [-8.156, 1.982, 15.222], [-11.771, 1.99, 15.251], [-5.288, 5.313, 15.202], [-5.045, 1.561, 15.346], [-8.352, -1.796, 15.339], [-11.762, -1.834, 15.32], [-1.693, 1.5, 15.34], [-10.047, 3.384, 16.964], [-13.44, -3.257, 17.041], [-3.39, 0.033, 16.977], [-6.761, 0.085, 16.969], [-10.043, 0.088, 16.566], [-13.447, 0.066, 16.624], [-3.386, 3.424, 16.628], [-6.645, 3.417, 16.97], [-8.525, 1.606, 18.556], [-11.707, 1.564, 18.437], [-1.688, 4.898, 18.459], [-4.944, 4.974, 18.658], [-8.534, -1.466, 18.591], [-11.67, -1.429, 18.478], [-1.717, 1.874, 18.504], [-4.915, 1.838, 18.625], [-10.131, 3.406, 20.331], [-13.414, -3.275, 20.226], [-3.33, 0.074, 20.288], [-6.732, 0.075, 20.263], [-10.112, 0.092, 20.324], [-13.395, 0.072, 20.22], [-3.258, 3.42, 20.324], [-6.805, 3.392, 20.224], [-8.369, 1.912, 22.089], [-11.82, 1.915, 22.112], [-1.538, 5.204, 21.995], [-5.149, 4.972, 21.923], [-8.347, -1.725, 22.043], [-11.856, -1.754, 22.073], [-1.529, 1.616, 21.961], [-5.117, 1.838, 21.891], [-10.078, 3.413, 23.922], [-13.483, -3.27, 23.984], [-3.302, 0.064, 23.58], [-6.672, 0.116, 23.572], [-10.084, 0.075, 23.506], [-13.478, 0.096, 23.587], [-3.419, 3.395, 23.577], [-6.677, 3.387, 23.92]]}}, {"contact_face": "(100)", "contact_strains_percent": [-1.6, -5.3], "area_angstrom2": 64.1, "formula": "Au25Sc28Si80", "electron_barrier_eV": 0.18, "hole_barrier_eV": 0.94, "interface_energy_J_per_m2": 0.3, "k_mesh": [4, 4, 1], "largest_force_eV_per_angstrom": 0.069, "relaxation_settled": true, "thickest_mixed_layer_angstrom": 0.0, "contact_atoms": 53, "contact_atoms_over_3.6_angstrom_from_the_semiconductors": 42, "structure_from_the_learned_potential": {"lattice_angstrom": [[0.0, 6.662, 0.0], [-9.616, -3.331, 0.0], [-3.589, 0.179, 41.051]], "species": ["Au", "Au", "Au", "Au", "Au", "Au", "Sc", "Sc", "Sc", "Sc", "Sc", "Si", "Si", "Si", "Si", "Si", "Si", "Si", "Si", "Si", "Si", "Si", "Si", "Si", "Si", "Si", "Si", "Si", "Si", "Si", "Si", "Si", "Si", "Si", "Si", "Si", "Si", "Si", "Si", "Si", "Si", "Si", "Si", "Si", "Si", "Si", "Si", "Si", "Si", "Si", "Si", "Si", "Si", "Si", "Si", "Si", "Si", "Si", "Si", "Si", "Si", "Si", "Si", "Si", "Si", "Si", "Si", "Si", "Si", "Si", "Si", "Si", "Si", "Si", "Si", "Si", "Si", "Si", "Si", "Si", "Si", "Si", "Si", "Si", "Si", "Si", "Si", "Si", "Si", "Si", "Si", "Sc", "Sc", "Sc", "Sc", "Sc", "Au", "Au", "Au", "Au", "Au", "Au", "Au", "Sc", "Sc", "Sc", "Sc", "Sc", "Sc", "Au", "Au", "Au", "Au", "Au", "Au", "Sc", "Sc", "Sc", "Sc", "Sc", "Sc", "Au", "Au", "Au", "Au", "Au", "Au", "Sc", "Sc", "Sc", "Sc", "Sc", "Sc"], "cartesian_positions_angstrom": [[-1.919, 5.158, -15.336], [-5.122, -1.551, -15.313], [-8.279, 1.792, -15.326], [-1.909, 1.355, -15.276], [-8.171, -1.954, -15.271], [-5.235, 1.386, -15.24], [-5.976, 3.321, -13.403], [-7.508, -0.019, -13.404], [-3.681, -0.003, -13.365], [-0.127, -0.002, -13.376], [-1.916, 3.289, -13.327], [-3.855, 2.234, -11.539], [-9.588, -1.099, -11.535], [-5.74, -1.122, -11.514], [-7.705, 2.208, -11.505], [-1.91, 5.539, -11.45], [-5.771, 3.326, -10.593], [-7.672, -0.007, -10.591], [-3.84, 0.013, -10.582], [-9.602, -3.317, -10.579], [-1.914, 3.315, -10.565], [-5.764, 3.333, -8.243], [-7.684, 0.002, -8.241], [-9.606, 3.338, -8.234], [-3.843, 0.007, -8.235], [-1.916, 3.331, -8.226], [-3.843, 4.445, -7.466], [-9.606, 1.114, -7.466], [-5.765, 1.115, -7.465], [-7.684, -2.217, -7.464], [-1.917, 1.11, -7.462], [-7.693, -2.221, -5.104], [-3.846, 4.442, -5.104], [-5.77, 1.11, -5.104], [0.0, 4.442, -5.104], [-1.923, 1.11, -5.104], [-5.77, -1.11, -4.318], [-1.923, 5.552, -4.318], [-3.846, 2.221, -4.318], [-7.693, 2.221, -4.318], [0.0, 2.221, -4.318], [-5.77, -1.11, -1.963], [-1.923, 5.552, -1.963], [-3.846, 2.221, -1.963], [-7.693, 2.221, -1.963], [0.0, 2.221, -1.963], [-3.846, 0.0, -1.178], [0.0, 6.662, -1.178], [-1.923, 3.331, -1.178], [-5.77, 3.331, -1.178], [-7.693, 0.0, -1.178], [-3.846, 0.0, 1.178], [0.0, 6.662, 1.178], [-1.923, 3.331, 1.178], [-5.77, 3.331, 1.178], [-7.693, 0.0, 1.178], [-1.923, 1.11, 1.963], [-7.693, -2.221, 1.963], [0.0, 4.442, 1.963], [-3.846, 4.442, 1.963], [-5.77, 1.11, 1.963], [-1.923, 1.11, 4.318], [-7.693, -2.221, 4.318], [0.0, 4.442, 4.318], [-3.846, 4.442, 4.318], [-5.77, 1.11, 4.318], [0.0, 2.221, 5.104], [-5.77, -1.11, 5.104], [-7.693, 2.221, 5.104], [-1.923, 5.552, 5.104], [-3.846, 2.221, 5.104], [-0.009, 2.223, 7.454], [-7.696, 2.223, 7.454], [-5.763, -1.118, 7.463], [-1.942, 5.543, 7.463], [-3.852, 2.214, 7.479], [-7.689, -0.004, 8.2], [-0.017, -0.003, 8.199], [-5.781, 3.327, 8.247], [-1.924, 3.327, 8.25], [-3.852, -0.007, 8.276], [-7.672, 0.026, 10.534], [-0.052, 0.029, 10.532], [-5.81, 3.359, 10.597], [-1.91, 3.361, 10.6], [-3.86, -0.002, 10.651], [-9.55, 1.159, 11.436], [-7.787, -2.178, 11.438], [-1.932, 1.146, 11.488], [-5.791, 1.144, 11.482], [-3.861, 4.386, 11.53], [-0.233, -0.0, 13.365], [-7.472, -0.015, 13.365], [-6.48, 3.241, 13.464], [-1.226, 3.25, 13.467], [-3.868, 0.089, 13.476], [-3.857, 3.766, 13.922], [-5.735, -1.329, 15.334], [-1.983, 5.341, 15.318], [-8.601, 1.755, 15.275], [-8.75, -1.552, 15.294], [-2.176, 1.561, 15.449], [-5.542, 1.556, 15.46], [-3.856, 3.45, 16.761], [-7.1, 3.454, 16.962], [-0.593, 0.118, 17.17], [-3.848, 0.041, 17.073], [-7.139, 0.122, 17.168], [-0.643, 3.462, 16.986], [-2.322, 1.881, 18.723], [-5.403, 1.872, 18.668], [-8.682, 1.775, 18.914], [-2.304, 4.982, 18.763], [-5.425, -1.671, 18.695], [-8.671, -1.549, 18.905], [-3.898, 3.425, 20.584], [-7.038, 3.431, 20.551], [-0.788, 0.109, 20.588], [-3.92, 0.106, 20.545], [-6.959, 0.104, 20.598], [-0.641, 3.426, 20.597], [-2.332, 1.854, 22.366], [-5.486, 1.924, 22.481], [-8.643, 1.858, 22.269], [-2.342, 5.017, 22.347], [-5.486, -1.719, 22.486], [-8.629, -1.655, 22.289], [-3.869, 3.417, 24.438], [-7.114, 3.412, 24.401], [-0.61, 0.094, 24.047], [-3.872, 0.112, 23.978], [-7.126, 0.121, 23.973], [-0.719, 3.434, 24.063]]}, "structure_relaxed_in_r2scan": {"lattice_angstrom": [[0.0, 6.662, 0.0], [-9.616, -3.331, 0.0], [-3.595, 0.185, 41.026]], "species": ["Au", "Au", "Au", "Au", "Au", "Au", "Sc", "Sc", "Sc", "Sc", "Sc", "Si", "Si", "Si", "Si", "Si", "Si", "Si", "Si", "Si", "Si", "Si", "Si", "Si", "Si", "Si", "Si", "Si", "Si", "Si", "Si", "Si", "Si", "Si", "Si", "Si", "Si", "Si", "Si", "Si", "Si", "Si", "Si", "Si", "Si", "Si", "Si", "Si", "Si", "Si", "Si", "Si", "Si", "Si", "Si", "Si", "Si", "Si", "Si", "Si", "Si", "Si", "Si", "Si", "Si", "Si", "Si", "Si", "Si", "Si", "Si", "Si", "Si", "Si", "Si", "Si", "Si", "Si", "Si", "Si", "Si", "Si", "Si", "Si", "Si", "Si", "Si", "Si", "Si", "Si", "Si", "Sc", "Sc", "Sc", "Sc", "Sc", "Au", "Au", "Au", "Au", "Au", "Au", "Au", "Sc", "Sc", "Sc", "Sc", "Sc", "Sc", "Au", "Au", "Au", "Au", "Au", "Au", "Sc", "Sc", "Sc", "Sc", "Sc", "Sc", "Au", "Au", "Au", "Au", "Au", "Au", "Sc", "Sc", "Sc", "Sc", "Sc", "Sc"], "cartesian_positions_angstrom": [[-1.929, 5.17, -15.343], [-5.094, -1.552, -15.345], [-8.296, 1.79, -15.351], [-1.917, 1.334, -15.257], [-8.137, -1.992, -15.234], [-5.266, 1.346, -15.2], [-6.027, 3.332, -13.457], [-7.466, -0.008, -13.454], [-3.668, -0.003, -13.394], [-0.146, -0.003, -13.41], [-1.918, 3.275, -13.365], [-3.856, 2.238, -11.541], [-9.602, -1.096, -11.538], [-5.743, -1.116, -11.504], [-7.71, 2.217, -11.493], [-1.914, 5.547, -11.438], [-5.768, 3.325, -10.588], [-7.683, -0.008, -10.589], [-3.845, 0.015, -10.57], [-9.608, -3.316, -10.569], [-1.919, 3.316, -10.56], [-5.768, 3.335, -8.243], [-7.688, 0.003, -8.244], [-9.611, 3.34, -8.231], [-3.847, 0.009, -8.231], [-1.921, 3.332, -8.226], [-3.846, 4.443, -7.463], [-9.609, 1.111, -7.464], [-5.77, 1.114, -7.461], [-7.686, -2.218, -7.46], [-1.92, 1.11, -7.456], [-7.693, -2.221, -5.104], [-3.846, 4.442, -5.104], [-5.77, 1.11, -5.104], [0.0, 4.442, -5.104], [-1.923, 1.11, -5.104], [-5.77, -1.11, -4.318], [-1.923, 5.552, -4.318], [-3.846, 2.221, -4.318], [-7.693, 2.221, -4.318], [0.0, 2.221, -4.318], [-5.77, -1.11, -1.963], [-1.923, 5.552, -1.963], [-3.846, 2.221, -1.963], [-7.693, 2.221, -1.963], [0.0, 2.221, -1.963], [-3.846, 0.0, -1.178], [0.0, 6.662, -1.178], [-1.923, 3.331, -1.178], [-5.77, 3.331, -1.178], [-7.693, 0.0, -1.178], [-3.846, 0.0, 1.178], [0.0, 6.662, 1.178], [-1.923, 3.331, 1.178], [-5.77, 3.331, 1.178], [-7.693, 0.0, 1.178], [-1.923, 1.11, 1.963], [-7.693, -2.221, 1.963], [0.0, 4.442, 1.963], [-3.846, 4.442, 1.963], [-5.77, 1.11, 1.963], [-1.923, 1.11, 4.318], [-7.693, -2.221, 4.318], [0.0, 4.442, 4.318], [-3.846, 4.442, 4.318], [-5.77, 1.11, 4.318], [0.0, 2.221, 5.104], [-5.77, -1.11, 5.104], [-7.693, 2.221, 5.104], [-1.923, 5.552, 5.104], [-3.846, 2.221, 5.104], [-0.008, 2.22, 7.455], [-7.694, 2.219, 7.455], [-5.76, -1.119, 7.461], [-1.94, 5.543, 7.462], [-3.85, 2.212, 7.474], [-7.687, -0.012, 8.205], [-0.012, -0.011, 8.206], [-5.775, 3.323, 8.244], [-1.924, 3.323, 8.247], [-3.849, -0.01, 8.281], [-7.668, 0.02, 10.534], [-0.039, 0.022, 10.538], [-5.791, 3.366, 10.59], [-1.916, 3.366, 10.593], [-3.852, -0.009, 10.65], [-9.551, 1.14, 11.448], [-7.766, -2.188, 11.448], [-1.922, 1.147, 11.492], [-5.783, 1.144, 11.483], [-3.853, 4.386, 11.539], [-0.212, 0.01, 13.388], [-7.474, -0.003, 13.394], [-6.471, 3.223, 13.512], [-1.233, 3.23, 13.516], [-3.856, 0.073, 13.521], [-3.859, 3.74, 13.932], [-5.748, -1.309, 15.318], [-1.959, 5.37, 15.277], [-8.562, 1.796, 15.284], [-8.784, -1.512, 15.287], [-2.223, 1.565, 15.488], [-5.505, 1.551, 15.488], [-3.86, 3.461, 16.81], [-7.104, 3.466, 16.992], [-0.603, 0.123, 17.181], [-3.845, 0.034, 17.127], [-7.121, 0.126, 17.19], [-0.64, 3.488, 17.009], [-2.304, 1.895, 18.714], [-5.406, 1.876, 18.67], [-8.701, 1.761, 18.931], [-2.298, 4.98, 18.776], [-5.431, -1.668, 18.709], [-8.68, -1.532, 18.903], [-3.891, 3.421, 20.574], [-7.044, 3.439, 20.539], [-0.782, 0.126, 20.578], [-3.915, 0.107, 20.546], [-6.977, 0.106, 20.591], [-0.645, 3.431, 20.61], [-2.35, 1.863, 22.381], [-5.487, 1.938, 22.458], [-8.638, 1.879, 22.243], [-2.354, 5.031, 22.329], [-5.483, -1.727, 22.469], [-8.621, -1.67, 22.295], [-3.882, 3.419, 24.384], [-7.107, 3.413, 24.334], [-0.626, 0.095, 23.996], [-3.891, 0.116, 23.948], [-7.127, 0.138, 23.923], [-0.726, 3.446, 24.023]]}}, {"contact_face": "(100)", "contact_strains_percent": [2.1, -6.1], "area_angstrom2": 76.9, "formula": "Au28Sc36Si90", "electron_barrier_eV": 0.1, "hole_barrier_eV": 1.02, "interface_energy_J_per_m2": 0.35, "rough_electron_barriers_at_the_semiconductors_upper_and_lower_faces_from_the_field_in_its_middle_eV": [0.01, 0.19], "depth_of_the_deepest_atom_whose_bonding_differs_from_the_bulks_angstrom": 3.9, "k_mesh": [4, 4, 1], "largest_force_eV_per_angstrom": 0.065, "relaxation_settled": true, "thickest_mixed_layer_angstrom": 0.5, "contact_atoms": 64, "contact_atoms_over_3.6_angstrom_from_the_semiconductors": 49, "structure_from_the_learned_potential": {"lattice_angstrom": [[-7.693, 0.0, 0.0], [1.923, -9.993, 0.0], [-1.263, 5.058, 39.83]], "species": ["Au", "Au", "Au", "Au", "Au", "Au", "Au", "Sc", "Sc", "Sc", "Sc", "Sc", "Sc", "Si", "Si", "Si", "Si", "Si", "Si", "Si", "Si", "Si", "Si", "Si", "Si", "Si", "Si", "Si", "Si", "Si", "Si", "Si", "Si", "Si", "Si", "Si", "Si", "Si", "Si", "Si", "Si", "Si", "Si", "Si", "Si", "Si", "Si", "Si", "Si", "Si", "Si", "Si", "Si", "Si", "Si", "Si", "Si", "Si", "Si", "Si", "Si", "Si", "Si", "Si", "Si", "Si", "Si", "Si", "Si", "Si", "Si", "Si", "Si", "Si", "Si", "Si", "Si", "Si", "Si", "Si", "Si", "Si", "Si", "Si", "Si", "Si", "Si", "Si", "Si", "Si", "Si", "Si", "Si", "Si", "Si", "Si", "Si", "Sc", "Sc", "Sc", "Si", "Si", "Si", "Si", "Si", "Si", "Sc", "Sc", "Sc", "Sc", "Sc", "Sc", "Au", "Au", "Au", "Au", "Au", "Au", "Au", "Sc", "Sc", "Sc", "Sc", "Sc", "Sc", "Sc", "Au", "Au", "Au", "Au", "Au", "Au", "Au", "Sc", "Sc", "Sc", "Sc", "Sc", "Sc", "Sc", "Au", "Au", "Au", "Au", "Au", "Au", "Au", "Sc", "Sc", "Sc", "Sc", "Sc", "Sc", "Sc"], "cartesian_positions_angstrom": [[-0.078, -3.664, -15.172], [-1.375, -7.835, -15.376], [-2.761, -5.017, -15.286], [-1.649, -0.809, -15.327], [-3.932, -9.158, -15.276], [-5.67, -6.138, -15.145], [-4.201, -2.118, -15.321], [-5.661, -3.439, -13.404], [-2.1, -3.072, -13.365], [-3.727, -6.909, -13.376], [-1.905, -9.99, -13.393], [-7.628, 0.002, -13.331], [-0.077, -6.484, -13.397], [-0.001, -4.399, -11.526], [-5.748, -1.14, -11.529], [-5.769, -7.775, -11.541], [-3.827, -4.463, -11.526], [-1.913, -1.074, -11.448], [-1.883, -7.779, -11.476], [-5.752, -3.344, -10.585], [-1.924, -3.323, -10.582], [-3.834, -6.672, -10.596], [-3.849, 0.0, -10.57], [0.027, -6.636, -10.594], [-7.66, 0.006, -10.564], [-5.764, -3.334, -8.239], [-1.92, -3.329, -8.235], [-3.842, -6.662, -8.244], [-3.845, 0.002, -8.227], [0.011, -6.656, -8.243], [-7.682, 0.002, -8.226], [0.007, -2.223, -7.464], [-3.844, -2.221, -7.464], [-1.917, -5.552, -7.468], [0.005, -8.879, -7.468], [-5.761, -5.552, -7.463], [-3.84, -8.879, -7.459], [0.0, -2.221, -5.104], [0.0, -8.883, -5.104], [-3.846, -2.221, -5.104], [-3.846, -8.883, -5.104], [-5.77, -5.552, -5.104], [-1.923, -5.552, -5.104], [-5.77, -1.11, -4.318], [-5.77, -7.773, -4.318], [-1.923, -1.11, -4.318], [-1.923, -7.773, -4.318], [-3.846, -4.442, -4.318], [0.0, -4.442, -4.318], [-5.77, -1.11, -1.963], [-5.77, -7.773, -1.963], [-1.923, -1.11, -1.963], [-1.923, -7.773, -1.963], [-3.846, -4.442, -1.963], [0.0, -4.442, -1.963], [-3.846, 0.0, -1.178], [-3.846, -6.662, -1.178], [0.0, 0.0, -1.178], [0.0, -6.662, -1.178], [-1.923, -3.331, -1.178], [-5.77, -3.331, -1.178], [-3.846, 0.0, 1.178], [-3.846, -6.662, 1.178], [0.0, 0.0, 1.178], [0.0, -6.662, 1.178], [-1.923, -3.331, 1.178], [-5.77, -3.331, 1.178], [0.0, -8.883, 1.963], [-1.923, -5.552, 1.963], [-3.846, -8.883, 1.963], [-5.77, -5.552, 1.963], [0.0, -2.221, 1.963], [-3.846, -2.221, 1.963], [0.0, -8.883, 4.318], [-1.923, -5.552, 4.318], [-3.846, -8.883, 4.318], [-5.77, -5.552, 4.318], [0.0, -2.221, 4.318], [-3.846, -2.221, 4.318], [-5.77, -7.773, 5.104], [0.0, -4.442, 5.104], [-1.923, -7.773, 5.104], [-3.846, -4.442, 5.104], [-5.77, -1.11, 5.104], [-1.923, -1.11, 5.104], [-5.735, -1.104, 7.481], [-1.988, -1.05, 7.426], [-1.925, -7.706, 7.43], [-0.054, -4.344, 7.441], [-3.835, -4.484, 7.468], [-5.831, -7.779, 7.52], [-5.758, -3.448, 8.269], [-1.904, -9.86, 8.326], [-1.975, -3.204, 8.297], [-0.065, -6.521, 8.307], [-7.726, -0.117, 8.322], [-3.865, -6.766, 8.297], [-5.28, -1.49, 10.169], [0.894, -8.263, 10.317], [-2.9, -4.916, 10.248], [-5.69, -4.112, 10.607], [-0.041, -5.705, 10.625], [-2.316, -2.374, 10.627], [-0.281, -0.912, 10.62], [-2.073, -9.173, 10.691], [-3.814, -7.418, 10.648], [-0.138, -3.36, 12.236], [-5.58, -6.16, 12.423], [-4.537, -9.417, 12.415], [-1.577, -7.112, 12.462], [-2.176, -0.354, 12.483], [-4.106, -3.019, 12.636], [0.863, -8.254, 13.877], [-1.934, -2.696, 14.328], [-6.961, -1.436, 14.296], [-2.381, -9.902, 14.167], [-3.867, -7.32, 14.36], [-0.518, -5.485, 14.414], [-5.662, -4.19, 14.493], [-1.415, -7.845, 15.83], [-6.128, -6.471, 16.007], [-3.067, -4.935, 15.556], [-1.625, -0.496, 15.869], [-4.492, -9.304, 16.074], [0.048, -3.393, 16.239], [-4.591, -2.014, 15.904], [-3.629, -7.028, 17.533], [-0.954, -5.6, 17.568], [-5.118, -4.3, 17.53], [-2.112, -9.912, 17.788], [0.96, -8.509, 17.855], [-2.446, -2.831, 17.559], [-6.98, -1.318, 17.972], [-1.37, -7.666, 19.409], [-6.083, -6.224, 19.403], [-3.067, -4.958, 19.43], [-1.687, -0.707, 19.358], [-4.357, -9.105, 19.52], [-0.1, -3.588, 19.552], [-4.75, -2.22, 19.437], [-4.071, -6.954, 21.265], [-0.537, -5.647, 21.391], [-5.593, -4.248, 21.398], [-1.959, -9.985, 20.976], [0.937, -8.447, 21.102], [-2.332, -2.749, 21.163], [-7.161, -1.363, 21.194], [-1.493, -7.848, 22.756], [-6.133, -6.398, 23.282], [-3.059, -4.903, 22.782], [-1.692, -0.64, 22.917], [-4.475, -9.161, 22.928], [-0.05, -3.422, 23.274], [-4.776, -1.987, 22.808]]}, "structure_relaxed_in_r2scan": {"lattice_angstrom": [[-7.693, 0.0, 0.0], [1.923, -9.993, 0.0], [-1.297, 5.05, 39.886]], "species": ["Au", "Au", "Au", "Au", "Au", "Au", "Au", "Sc", "Sc", "Sc", "Sc", "Sc", "Sc", "Si", "Si", "Si", "Si", "Si", "Si", "Si", "Si", "Si", "Si", "Si", "Si", "Si", "Si", "Si", "Si", "Si", "Si", "Si", "Si", "Si", "Si", "Si", "Si", "Si", "Si", "Si", "Si", "Si", "Si", "Si", "Si", "Si", "Si", "Si", "Si", "Si", "Si", "Si", "Si", "Si", "Si", "Si", "Si", "Si", "Si", "Si", "Si", "Si", "Si", "Si", "Si", "Si", "Si", "Si", "Si", "Si", "Si", "Si", "Si", "Si", "Si", "Si", "Si", "Si", "Si", "Si", "Si", "Si", "Si", "Si", "Si", "Si", "Si", "Si", "Si", "Si", "Si", "Si", "Si", "Si", "Si", "Si", "Si", "Sc", "Sc", "Sc", "Si", "Si", "Si", "Si", "Si", "Si", "Sc", "Sc", "Sc", "Sc", "Sc", "Sc", "Au", "Au", "Au", "Au", "Au", "Au", "Au", "Sc", "Sc", "Sc", "Sc", "Sc", "Sc", "Sc", "Au", "Au", "Au", "Au", "Au", "Au", "Au", "Sc", "Sc", "Sc", "Sc", "Sc", "Sc", "Sc", "Au", "Au", "Au", "Au", "Au", "Au", "Au", "Sc", "Sc", "Sc", "Sc", "Sc", "Sc", "Sc"], "cartesian_positions_angstrom": [[-0.106, -3.588, -15.207], [-1.347, -7.826, -15.415], [-2.7, -5.031, -15.274], [-1.64, -0.792, -15.376], [-3.912, -9.133, -15.289], [-5.647, -6.095, -15.114], [-4.179, -2.115, -15.292], [-5.682, -3.484, -13.428], [-2.116, -3.066, -13.382], [-3.722, -6.914, -13.389], [-1.906, -9.993, -13.416], [-7.619, -0.009, -13.354], [-0.079, -6.472, -13.411], [-0.021, -4.398, -11.518], [-5.762, -1.151, -11.537], [-5.775, -7.782, -11.548], [-3.833, -4.472, -11.53], [-1.92, -1.081, -11.438], [-1.883, -7.786, -11.47], [-5.761, -3.347, -10.589], [-1.94, -3.325, -10.573], [-3.84, -6.673, -10.594], [-3.864, -0.007, -10.566], [0.024, -6.64, -10.591], [-7.667, 0.007, -10.564], [-5.77, -3.339, -8.245], [-1.927, -3.334, -8.233], [-3.848, -6.667, -8.246], [-3.853, -0.004, -8.227], [0.007, -6.66, -8.246], [-7.688, -0.003, -8.228], [0.002, -2.227, -7.464], [-3.851, -2.225, -7.46], [-1.922, -5.556, -7.466], [-0.0, -8.882, -7.466], [-5.767, -5.553, -7.461], [-3.847, -8.881, -7.455], [0.0, -2.221, -5.104], [0.0, -8.883, -5.104], [-3.846, -2.221, -5.104], [-3.846, -8.883, -5.104], [-5.77, -5.552, -5.104], [-1.923, -5.552, -5.104], [-5.77, -1.11, -4.318], [-5.77, -7.773, -4.318], [-1.923, -1.11, -4.318], [-1.923, -7.773, -4.318], [-3.846, -4.442, -4.318], [0.0, -4.442, -4.318], [-5.77, -1.11, -1.963], [-5.77, -7.773, -1.963], [-1.923, -1.11, -1.963], [-1.923, -7.773, -1.963], [-3.846, -4.442, -1.963], [0.0, -4.442, -1.963], [-3.846, 0.0, -1.178], [-3.846, -6.662, -1.178], [0.0, 0.0, -1.178], [0.0, -6.662, -1.178], [-1.923, -3.331, -1.178], [-5.77, -3.331, -1.178], [-3.846, 0.0, 1.178], [-3.846, -6.662, 1.178], [0.0, 0.0, 1.178], [0.0, -6.662, 1.178], [-1.923, -3.331, 1.178], [-5.77, -3.331, 1.178], [0.0, -8.883, 1.963], [-1.923, -5.552, 1.963], [-3.846, -8.883, 1.963], [-5.77, -5.552, 1.963], [0.0, -2.221, 1.963], [-3.846, -2.221, 1.963], [0.0, -8.883, 4.318], [-1.923, -5.552, 4.318], [-3.846, -8.883, 4.318], [-5.77, -5.552, 4.318], [0.0, -2.221, 4.318], [-3.846, -2.221, 4.318], [-5.77, -7.773, 5.104], [0.0, -4.442, 5.104], [-1.923, -7.773, 5.104], [-3.846, -4.442, 5.104], [-5.77, -1.11, 5.104], [-1.923, -1.11, 5.104], [-5.731, -1.093, 7.467], [-1.986, -1.047, 7.431], [-1.933, -7.708, 7.435], [-0.041, -4.337, 7.438], [-3.822, -4.484, 7.465], [-5.833, -7.771, 7.503], [-5.746, -3.452, 8.283], [-1.911, -9.85, 8.32], [-1.956, -3.186, 8.307], [-0.065, -6.501, 8.299], [-7.727, -0.12, 8.335], [-3.876, -6.765, 8.31], [-5.32, -1.477, 10.16], [0.962, -8.257, 10.306], [-2.926, -4.898, 10.229], [-5.684, -4.106, 10.62], [-0.059, -5.72, 10.605], [-2.339, -2.375, 10.652], [-0.261, -0.889, 10.609], [-2.065, -9.17, 10.679], [-3.776, -7.405, 10.664], [-0.13, -3.351, 12.199], [-5.596, -6.168, 12.416], [-4.524, -9.412, 12.428], [-1.552, -7.146, 12.458], [-2.165, -0.362, 12.48], [-4.11, -2.982, 12.609], [0.847, -8.232, 13.815], [-1.916, -2.712, 14.324], [-6.937, -1.459, 14.275], [-2.338, -9.88, 14.212], [-3.875, -7.315, 14.36], [-0.543, -5.46, 14.383], [-5.645, -4.202, 14.468], [-1.416, -7.826, 15.846], [-6.15, -6.481, 16.007], [-3.077, -4.932, 15.55], [-1.63, -0.492, 15.876], [-4.483, -9.313, 16.047], [0.078, -3.393, 16.243], [-4.571, -2.027, 15.881], [-3.658, -7.046, 17.531], [-1.004, -5.576, 17.533], [-5.099, -4.308, 17.513], [-2.151, -9.921, 17.789], [1.109, -8.542, 17.905], [-2.413, -2.851, 17.553], [-6.986, -1.292, 17.982], [-1.326, -7.67, 19.378], [-6.091, -6.204, 19.418], [-3.067, -4.992, 19.454], [-1.688, -0.716, 19.348], [-4.306, -9.105, 19.578], [-0.119, -3.592, 19.549], [-4.752, -2.236, 19.446], [-4.15, -6.929, 21.318], [-0.557, -5.639, 21.41], [-5.614, -4.222, 21.44], [-1.877, -10.001, 21.002], [0.924, -8.477, 21.088], [-2.371, -2.74, 21.172], [-7.176, -1.38, 21.21], [-1.548, -7.847, 22.753], [-6.167, -6.38, 23.291], [-3.076, -4.899, 22.8], [-1.682, -0.634, 22.96], [-4.511, -9.153, 22.964], [-0.064, -3.417, 23.277], [-4.796, -1.95, 22.824]]}}], "notes_on_the_results": {"notes": ["at electron barriers under 0.11 eV the Fermi level is inside r²SCAN's own conduction band, whose electrons may hold the barrier up", "the search could add or remove atoms at the chemical potentials given, as if from a reservoir, and the interface energy includes what that gained; had the two crystals been their only source, with pure elements left over, the same cells would give 0.72 J/m², or less if those elements reacted in turn"]}, "run_times": ["structure search with the learned potential PET-MAD, 5 runs (94 to 182 atoms): 378 to 781 s each on 16 vCPUs (AMD EPYC, Intel Xeon).", "r²SCAN relaxation in our DFT code, 4 runs (128 to 182 atoms): 95 to 201 s each on 16 vCPUs (AMD EPYC, Intel Xeon).", "r²SCAN single point in our DFT code (128 atoms): 546 s on 16 vCPUs (AMD EPYC).", "r²SCAN single point in our DFT code, 3 runs (133 to 182 atoms): 135 to 310 s each on 16 vCPUs (Intel Xeon)."]}